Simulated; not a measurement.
{"formula": "Mn3B4", "space_group": "Immm", "property": "relaxed structure and ground state", "method": {"name": "vdW-DF3-opt2", "program": "VASP 6.6.1", "in_general": "The crystal is relaxed with density functional theory in VASP, a plane-wave PAW code, using vdW-DF3-opt2, a nonlocal van der Waals functional, with spin. DFT starts from a learned potential's guess (PET-MAD or PET-OMat) where that lies near the starting structure, and from the starting structure too where the guess goes far. A few collinear magnetic orders are tried wherever a moment survives, and the relaxation keeps the starting symmetry unless such an order lowers it. All this is at 0 K, for perfectly ordered crystals, without zero-point energy, spin–orbit coupling or a Hubbard U. VASP gives the energies, forces and stresses, and our own optimiser moves the atoms and the cell, with the stress corrected for the finite cutoff.", "caveats": ["This functional's exchange is a GGA's, which makes a magnetic insulator's gap far too narrow, or closes it. In our test rev-vdW-DF2 gave NiCl₂ 1.0 eV, where HSE06 gave 4.2."]}, "notes": ["This functional's exchange is a GGA's, which makes a magnetic insulator's gap far too narrow, or closes it. In our test rev-vdW-DF2 gave NiCl₂ 1.0 eV, where HSE06 gave 4.2."], "structure": {"cell": {"a": 2.941, "b": 2.963, "c": 12.596}, "sites": [["Mn", "2a", 0, 0, 0], ["Mn", "4j", 0.5, 0, 0.1851], ["B", "4i", 0, 0, 0.4327], ["B", "4j", 0.5, 0, 0.3557]], "relaxed_in": "vdW-DF3-opt2", "starting_structure": "a measured one from the Crystallography Open Database", "before_relaxation": {"space_group": "Immm", "cell": {"a": 2.96, "b": 3.032, "c": 12.86}, "sites": [["Mn", "2a", 0, 0, 0], ["Mn", "4j", 0.5, 0, 0.186], ["B", "4i", 0, 0, 0.443], ["B", "4j", 0.5, 0, 0.371]]}}, "values": {"volume_Å3_per_atom": 7.84, "density_g_per_cm3": 6.29, "formation_energy_eV_per_atom": -0.418, "band_gap_eV": 0.0, "magnetic_order": "ferrimagnetic", "net_spin_moment_μB_per_formula_unit": 2.04, "largest_atomic_spin_moment_μB": 1.59}, "measured": ["Measured at an unlisted temperature: a = 2.960 Å, b = 3.032 Å and c = 12.860 Å (Acta Chemica Scandinavica, 1950; COD 1511484). The relaxed volume is 4.9% smaller. Only the cell is compared, since that entry's coordinates are uncertain."], "notes_on_the_results": {"notes": ["Relaxed Mn₃B₄: space group Immm, 7 atoms in the primitive cell, 7.84 Å³ per atom, 6.29 g/cm³", "Neighbours: Mn1 has 12 B (8 at 2.25 and 4 at 2.34 Å) and 8 Mn (4 at 2.76, 2 at 2.94 and 2 at 2.96 Å). Mn2 has 7 B (2 at 2.10 and 5 at 2.15 Å) and 10 Mn at 2.65 to 2.96 Å. B1 has 3 B (1 at 1.70 and 2 at 1.76 Å) and 6 Mn (2 at 2.10 and 4 at 2.25 Å). B2 has 2 B at 1.76 Å (113° apart) and 7 Mn (5 at 2.15 and 2 at 2.34 Å).", "DFT ends in this structure both from the starting structure and from a learned potential's guess.", "Formation energy: −0.418 eV per atom, from antiferromagnetic fcc Mn (space group Fm-3m, not its usual form) and α-rhombohedral B (space group R-3m).", "Magnetism: ferrimagnetic, with a net moment of 2.04 μB per formula unit (μ₀M = 0.433 T). Spins are parallel out to 2.65 Å, and opposed in all of the Mn1–Mn2 pairs at 2.76 Å and in none of the Mn1–Mn1 pairs at 2.94 Å. The moments within atomic spheres, whose radii are about 0.4 of each atom's shortest bond and so grow with it, are Mn1 −1.29, Mn2 1.59, B2 −0.03 μB.", "This is the lowest state found from 18 collinear starts. On the structure relaxed from parallel spins, rougher runs with fewer k-points give the states these energies in meV per Mn, by the share of pairs that are opposed: this order (none of Mn2–Mn2 at 2.64 Å and all of Mn1–Mn2 at 2.79 Å), −14.4; none of Mn2–Mn2 at 2.64 Å and half of Mn1–Mn2 at 2.79 Å, −6.4; parallel, 0; all of Mn2–Mn2 at 2.64 Å and all of Mn1–Mn2 at 2.79 Å, +66. With each relaxed and with the full k-points, this state lies 18.5 meV per Mn below parallel spins. The list leaves out further states, from +76 up.", "Band gap (vdW-DF3-opt2): none, so it is a metal. The density of states at the Fermi level, averaged over about 0.1 eV, is 0.37 per eV per atom. Its spin polarisation is 15%, in favour of the minority spin."]}, "run_times": {"this_calculation": ["VASP, vdW-DF3-opt2 single point, 52 runs: from 28 s (7 atoms, 72 k-points, spin-polarised, light settings) to 7.3 min (14 atoms, 240 k-points, spin-polarised, light settings) on 16 vCPUs, summing to 96 min.", "The learned potential PET-OMat, finite-difference Hessian to precondition DFT's relaxation, 16 runs: from 9 s (7 atoms) to 13 s (14 atoms) on 4 vCPUs (AMD EPYC), summing to 2.9 min.", "VASP, vdW-DF3-opt2 relaxation, 16 runs: from 2.4 min (7 atoms, 384 k-points, spin-polarised, 3 steps) to 11 min (14 atoms, 400 k-points, spin-polarised, 3 steps) on 16 vCPUs, summing to 81 min.", "VASP, vdW-DF3-opt2 single point with band energies (7 atoms, 800 k-points, bands at 327 k-points, spin-polarised): 2.3 min on 16 vCPUs (AMD EPYC).", "Together these used 48 vCPU-hours."]}}